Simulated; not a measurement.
{"formula": "AgW(PO4)2", "space_group": "C2/m", "property": "altermagnetism and spin splitting", "method": {"name": "r²SCAN+U (U = 3 eV on W)", "program": "dft", "known_error": "Its classing of a given order agreed with a second analysis for all 137 antiferromagnets in our tests, so it is as sure as the calculated order and structure."}, "notes": ["These values belong to the calculated collinear order, which may well not be the real one, and another order would have others.", "In the calculated order, spins are opposed in half of the W–W pairs at 4.95 Å and in all at 5.28 Å. The real crystal's pattern can be another.", "The values leave out spin–orbit coupling.", "The remaining notes are on the crystal's structure and ground state.", "The gap in r²SCAN+U may be too narrow, but a U on Mo or W can also open a gap in a crystal that is really a metal.", "The magnetic orders were compared without spin–orbit coupling, which is strong on W, and can change which is lowest.", "r²SCAN+U can choose the wrong magnetic order, or give one to a crystal that really has none.", "A U can give moments to a compound with one d electron that really has none, as it does the metal SrVO₃, and VO₂, whose ions really pair.", "With a U, an order of the d orbitals can distort a crystal far more than it really does."], "values": {"is_altermagnet": false, "largest_spin_moment_within_a_sphere_μB": 0.47}, "structure": {"cell": {"a": 8.373, "b": 5.285, "c": 7.802, "beta": 96.47}, "sites": [["Ag", "2a", 0, 0, 0], ["W", "2c", 0, 0, 0.5], ["P", "4i", 0.3299, 0, 0.2962], ["O", "4i", 0.2216, 0, 0.4456], ["O", "4i", 0.2439, 0, 0.1199], ["O", "8j", 0.058, 0.2648, 0.6721]], "relaxed_in": "r²SCAN+U (U = 3 eV on W)", "starting_structure": "a calculated one from the Alexandria database"}, "ground_state": {"method": "r²SCAN+U", "program": "dft", "energy_above_hull_meV_per_atom": 29, "magnetic_order": "antiferromagnetic"}, "notes_on_the_results": {"notes": ["It isn't an altermagnet, since a translation takes one spin's atoms to the other's, which makes the two spins' bands the same at every k-point. None of the orders that were searched is one.", "The remaining notes are on the crystal's structure and ground state.", "The crystal's relaxation began in space group P-3m1 with 12 atoms in the primitive cell, and didn't keep that symmetry."]}}